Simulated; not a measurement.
{"formula": "LaCo2In", "space_group": "Pmma", "property": "magnetocrystalline anisotropy and orbital moments", "method": {"name": "r²SCAN with spin–orbit coupling, in the projected form, by second variation, summed by tetrahedra, without the spins' canting", "program": "dft", "known_error": "On 20 ferromagnetic metals in our tests, given their measured structures and orders, it had the measured easy direction for 16 and the anisotropy constant within a factor of two for 10, but another order can reverse its sign. r²SCAN has no unique form for spins that can tilt. On 60 random magnets with small cells, in the DFT code but with smearing, older PAW data and coarser k-meshes, the spin–orbit part in its multicollinear form, which we trust less, differed from the projected form's by a median of 21%, and had the other sign for 6."}, "notes": ["The anisotropy is for 0 K, and includes the dipolar energy. We haven't tested the orbital moments against measurements.", "The remaining notes are on the crystal's structure and ground state.", "r²SCAN puts the magnetic metals Cr, Fe and Co too low in energy beside many of their compounds, so one that has been made can seem unstable, most of all where that element is among its competing phases.", "r²SCAN can give a metal moments that are too large, or that the real one lacks, and can choose the wrong order."], "caution": "Some of these results are doubtful; see the notes after them.", "structure": {"cell": {"a": 5.301, "b": 3.989, "c": 7.625}, "sites": [["La", "2e", 0.25, 0, 0.2997], ["Co", "2b", 0, 0.5, 0], ["Co", "2e", 0.25, 0, 0.937], ["In", "2f", 0.25, 0.5, 0.6795]], "relaxed_in": "r²SCAN", "starting_structure": "a calculated one from the Alexandria database"}, "values": {"anisotropy_constant_MJ_per_m3": 0.11, "anisotropy_energy_meV_per_magnetic_atom": 0.029, "easy_axis": "a", "hard_axis": "c", "direction_is_clear_of_the_k_point_error": true, "orbital_moments_μB": {"spins along a": {"La": -0.013, "Co1": 0.104, "Co2": 0.086, "In": -0.004}, "spins along b": {"La": -0.018, "Co1": 0.093, "Co2": 0.084, "In": 0.0}}}, "ground_state": {"method": "r²SCAN", "program": "dft", "energy_above_hull_meV_per_atom": 109, "magnetic_order": "antiferromagnetic", "kind_of_order_is_decided_in_this_method": false}, "notes_on_the_results": {"notes": ["In the calculated order, spins are parallel out to 6.94 Å, and opposed in all of the Co2–Co2 pairs at 7.17 Å and in none of the Co1–Co2 pairs at 7.20 Å. An element's sites are numbered as they come in the structure. The real crystal's pattern can be another.", "Spin–orbit coupling is added to the collinear state by second variation. In r²SCAN the spin moments within atomic spheres are La ±0.08, Co1 ±1.96, Co2 ±1.79 μB.", "The easiest direction is a. Spins along b cost 0.0288 meV per magnetic atom more, and along c, the hardest, 0.2965. The barrier between the first two is K = 0.114 MJ/m³, to within about 0.037 from the k-points and how they are summed.", "In meV per magnetic atom, the energy along b less that along a is made of +0.053 from spin–orbit coupling in second variation with smearing, −0.018 from removing the smearing and −0.006 from the dipolar fields between the atoms (without a sample's shape). Half the change in each element's spin–orbit energy is La −0.105, Co +0.215, In −0.050. That splits what two elements cause together equally between them, and would add up to the first part if second order were exact.", "Orbital moments are means over a site's atoms, projected on orthogonalised (Löwdin) atomic orbitals, in second variation, and positive where parallel to the atom's spin.", "The elements' parts nearly cancel, so second variation may be far off a self-consistent result.", "The dipolar part is summed over the spin density of the run without spin–orbit coupling. It leaves out each atom's field on itself, taking an atom to be all the points that lie nearest to it. With touching spheres as the atoms, it would be −0.0072 meV per magnetic atom, in place of −0.0061.", "In its projected form, r²SCAN sees the spin density only along the direction that is being tested, so a tilt of the spins away from that direction has no exchange field. Symmetry lets the spins cant when they lie along some of these directions. The projected form leaves out the energy of that canting, which can exceed the whole anisotropy, and reverse its sign.", "The finest k-mesh has 1,152 points. The directions' energies are summed on it by tetrahedra, which have no smearing but converge more slowly with the k-mesh. The density, the spin and orbital moments and the elements' shares have a Gaussian smearing of 0.1 eV. The PAW data and the cutoff, of 561 eV, are the defaults of the DFT code.", "The remaining notes are on the crystal's structure and ground state.", "The magnetic order is undecided, since the lowest states are too close to rank with confidence."]}, "run_times": {"this_property": ["r²SCAN single point (16 atoms, 144 k-points, spin-polarised): 58 s on 8 vCPUs (Intel Xeon).", "NumPy and SciPy, dipolar sum over the spin density: 10 s on 8 vCPUs (Intel Xeon).", "r²SCAN single point with force-theorem magnetic anisotropy, continued from the converged state (16 atoms, 144 k-points, 1,152-point k-mesh for the non-self-consistent bands, spin-polarised): 13 min on 8 vCPUs (Intel Xeon).", "Together these used 1.8 vCPU-hours."]}}